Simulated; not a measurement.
{"formula": "SrAg2S2", "space_group": "I4_1/amd", "property": "infrared spectrum", "method": {"name": "r²SCAN, from the harmonic vibrations at Γ and the Born charges", "program": "dft", "known_error": "In our tests of r²SCAN on 200 measured infrared and Raman lines of 41 crystals, half of the frequencies were within 1.6% and nine in ten within 7%, soft ones worst, but no intensity was compared with a measurement."}, "notes": ["Only a few kinds of bond are examined in naming a mode's motion, so it may also stretch others.", "The lines are at their harmonic, transverse frequencies. Stability away from Γ wasn't calculated. Intensities are areas, averaged over directions and for a mole of the formula as it's written. A relative one has the largest as 100, and is null where symmetry forbids the line. Brackets give the direction of the field that is absorbed. Only the main shares of the kinetic energy are given.", "The remaining notes are on the crystal's structure and ground state.", "r²SCAN puts Cu's and Ag's filled d levels too high, so such a compound's gap is typically 0.6 to 1.1 eV too narrow, and can close."], "caution": "Some of these results are doubtful; see the notes after them.", "structure": {"origin_choice": 2, "cell": {"a": 6.1, "c": 12.837}, "sites": [["Ag", "8c", 0, 0, 0], ["Sr", "4b", 0, 0.25, 0.375], ["S", "8e", 0, 0.25, 0.1432]], "relaxed_in": "r²SCAN", "starting_structure": "a calculated one, made by putting other elements into a structure from the Materials Project or the Crystallography Open Database and relaxing it with the learned potential PET-OMat"}, "values": {"infrared_active_lines": 8, "strongest_line_cm-1": 186, "its_intensity_km_per_mol": 422, "total_intensity_km_per_mol": 1018, "highest_polar_longitudinal_frequency_cm-1": 362, "lines": [{"frequency_cm-1": 10, "symmetry": "Eu (⊥ c)", "relative_intensity": 0, "raman_active": false, "kinetic_energy": "Ag 92%"}, {"frequency_cm-1": 47, "symmetry": "B1u", "relative_intensity": null, "raman_active": false, "kinetic_energy": "Ag 100%"}, {"frequency_cm-1": 48, "symmetry": "B2u", "relative_intensity": null, "raman_active": false, "kinetic_energy": "Ag 98%"}, {"frequency_cm-1": 53, "symmetry": "A1u", "relative_intensity": null, "raman_active": false, "kinetic_energy": "Ag 100%"}, {"frequency_cm-1": 53, "symmetry": "Eu (⊥ c)", "relative_intensity": 11, "raman_active": false, "kinetic_energy": "Ag 77%, S 23%"}, {"frequency_cm-1": 62, "symmetry": "A2u (∥ c)", "relative_intensity": 0, "raman_active": false, "kinetic_energy": "Ag 80%"}, {"frequency_cm-1": 77, "symmetry": "Eg", "relative_intensity": null, "raman_active": true, "kinetic_energy": "Sr 81%, S 19%"}, {"frequency_cm-1": 83, "symmetry": "Eu (⊥ c)", "relative_intensity": 8, "raman_active": false, "kinetic_energy": "Sr 54%, Ag 35%"}, {"frequency_cm-1": 100, "symmetry": "B2u", "relative_intensity": null, "raman_active": false, "kinetic_energy": "Ag 77%, S 23%"}, {"frequency_cm-1": 124, "symmetry": "B1g", "relative_intensity": null, "raman_active": true, "kinetic_energy": "Sr 99%"}, {"frequency_cm-1": 134, "symmetry": "A2u (∥ c)", "relative_intensity": 25, "raman_active": false, "kinetic_energy": "Sr 60%, Ag 33%"}, {"frequency_cm-1": 181, "symmetry": "Eg", "relative_intensity": null, "raman_active": true, "kinetic_energy": "S 81%, Sr 19%"}, {"frequency_cm-1": 186, "symmetry": "Eu (⊥ c)", "relative_intensity": 100, "raman_active": false, "kinetic_energy": "S 81%, Sr 16%"}, {"frequency_cm-1": 224, "symmetry": "Eg", "relative_intensity": null, "raman_active": true, "kinetic_energy": "S 100%", "motion": "stretches Ag–S"}, {"frequency_cm-1": 281, "symmetry": "Eu (⊥ c)", "relative_intensity": 28, "raman_active": false, "kinetic_energy": "S 64%, Ag 36%", "motion": "stretches Ag–S"}, {"frequency_cm-1": 294, "symmetry": "A1g", "relative_intensity": null, "raman_active": true, "kinetic_energy": "S 100%", "motion": "stretches Ag–S"}, {"frequency_cm-1": 322, "symmetry": "B1g", "relative_intensity": null, "raman_active": true, "kinetic_energy": "S 99%", "motion": "stretches Ag–S"}, {"frequency_cm-1": 328, "symmetry": "A2u (∥ c)", "relative_intensity": 69, "raman_active": false, "kinetic_energy": "S 71%, Ag 28%", "motion": "stretches Ag–S"}, {"frequency_cm-1": 339, "symmetry": "B2u", "relative_intensity": null, "raman_active": false, "kinetic_energy": "S 75%, Ag 25%", "motion": "stretches Ag–S"}]}, "ground_state": {"method": "r²SCAN", "program": "dft", "energy_above_hull_meV_per_atom": 5, "magnetic_order": "none"}, "notes_on_the_results": {"notes": ["By symmetry, the optical modes are A1g + 2B1g + 3Eg, seen in Raman spectra alone; 3A2u + 5Eu, seen in infrared spectra alone; and A1u + B1u + 3B2u, seen in neither.", "The Born charges, as means over directions and each element's atoms, are 0.69 for Ag, 2.67 for Sr and −2.02 for S. A line's dipole needn't follow from the mean Born charges, since their principal values run from 0.48 to 0.99 for Ag.", "The lowest vibration at Γ, at 10 cm⁻¹, is too near zero to tell whether the crystal would distort."]}, "run_times": {"this_property": ["r²SCAN DFPT Γ-point phonons, permittivity and Born charges with their ground state (10 atoms, 75 k-points, further k-points of its own for the field's response): 49 s on 16 vCPUs (Intel Xeon).", "r²SCAN DFPT Γ-point phonons with their ground state (10 atoms, 245 k-points): 56 s on 16 vCPUs (Intel Xeon).", "Together these used 28 vCPU-minutes."]}}